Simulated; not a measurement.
{"formula": "Na4PaHf3S8", "space_group": "R-3m", "property": "Bader charges", "method": {"name": "r²SCAN, with Bader's analysis of the density", "program": "our DFT code", "known_error": "In our tests on over 100 crystals, our DFT code's and VASP's mean charges of an element differed by 0.01 e in the median, and by about 0.3 e at most, in perchlorates, where our DFT code's match a calculation with all the electrons."}, "notes": ["A Bader charge is not an oxidation state: in a salt it's usually smaller, and in an alloy it also counts how the atoms share the space.", "Our own script averages the atoms' charges, and gives any maximum of the density on a bond between two like atoms of a non-metal or metalloid to those atoms.", "Electrons between the atoms, as in an electride, count as an atom's unless the density has a maximum there.", "The values leave out spin–orbit coupling.", "The remaining notes are on the crystal's structure and ground state.", "Few compounds of Pa have been made, so a missing competing phase is likelier than usual.", "A partly filled 5f shell has several states in r²SCAN, and a calculation can end in one that is up to 0.1 eV per atom above the lowest, with another gap and another ranking of the magnetic orders. In our tests, r²SCAN's volumes for metals with moments on uranium, plutonium or americium ran from 6% too small to 15% too large.", "The ground state's moments on protactinium are the spins alone, without the orbital moments that spin–orbit coupling brings. The real moments on protactinium, and their order, may be quite different, and in many such metals they vanish.", "DFT can miss strong correlation in the 5f bands of protactinium, so the real states at the Fermi level may be quite different.", "r²SCAN can give a metal moments that are too large, or that the real one lacks, and can choose the wrong order."], "structure": {"cell": {"a": 7.403, "c": 20.393}, "sites": [["Na", "3a", 0, 0, 0], ["Na", "9e", 0.5, 0, 0], ["Pa", "3b", 0, 0, 0.5], ["Hf", "9d", 0.5, 0, 0.5], ["S", "6c", 0, 0, 0.2396], ["S", "18h", 0.1595, 0.8405, 0.0903]], "relaxed_in": "r²SCAN", "starting_structure": "a calculated one from the Alexandria database"}, "values": {"mean_charges_e": {"Na": 0.86, "Pa": 2.01, "Hf": 1.95, "S": -1.41}, "mean_basin_volumes_Å3": {"Na": 8.9, "Pa": 19.7, "Hf": 13.6, "S": 28.4}}, "ground_state": {"method": "r²SCAN", "program": "our DFT code", "energy_above_hull_meV_per_atom": 53, "magnetic_order": "antiferromagnetic"}, "run_times": {"this_property": ["Our DFT code, r²SCAN single point with Bader charges (32 atoms, 392 k-points, spin-polarised): 4.1 min on 16 vCPUs (Intel Xeon)."]}}